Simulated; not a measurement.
{"formula": "La4Zr3O12", "space_group": "P1", "property": "point defect", "of": {"defect": "Zr on La's site", "site": ["La", "1a", 0.5629, 0.0938, 0.2636]}, "method": {"name": "HSE06 supercell at one k-point, with the atoms held where r²SCAN left them after a search in PBEsol, and corrected for its size", "program": "VASP 6.6.1, with our DFT code for the band gap and the permittivities, and pydefect 0.10.1 for the correction"}, "notes": ["VASP then ran HSE06 on four of the defect's structures and on the perfect cell, with the atoms held. Those are the states that were stable in r²SCAN or might become so, with any other spin that lay lowest in PBEsol but that neither of the two could hold, and the hybrid hasn't tested any other charge. The valence-band top is the perfect cell's highest level, moved by r²SCAN's step from its k-point to the true top, and the gap of 5.5 eV is HSE06's by our DFT code.", "Where Zr has a partly filled d or f shell, its levels are less sure, since its structures and spins come from semilocal functionals, and a hybrid too can misplace such a shell. Much of the conduction-band bottom lies on La, whose 4f levels r²SCAN misplaces, so the defect's levels are less sure than usual.", "Each charge's spin was chosen at a k-point that splits degenerate levels, and in PBEsol unless another came close there, so a higher one may be the true one. Only the nearest neighbours are listed, so longer bonds may be left out.", "The remaining notes are on the crystal's structure and ground state.", "The gap in r²SCAN is typically 20 to 30% too narrow, by our tests."], "caution": "Some of these results are doubtful; see the notes after them.", "values": {"host_band_gap_eV": 5.47, "stable_charges": [1, 0, -1], "transition_levels": [{"charges": "+1/0", "above_valence_band_eV": 4.88, "below_conduction_band_eV": 0.59}, {"charges": "0/-1", "above_valence_band_eV": 4.92, "below_conduction_band_eV": 0.56}]}, "structure": {"cell": {"a": 6.622, "b": 6.635, "c": 6.638, "alpha": 98.03, "beta": 98.81, "gamma": 100.44}, "sites": [["La", "1a", 0, 0, 0], ["La", "1a", 0.0981, 0.2662, 0.5671], ["La", "1a", 0.4024, 0.788, 0.7201], ["La", "1a", 0.5629, 0.0938, 0.2636], ["Zr", "1a", 0.3245, 0.5352, 0.1561], ["Zr", "1a", 0.7177, 0.4068, 0.8758], ["Zr", "1a", 0.8445, 0.7008, 0.4631], ["O", "1a", 0.023, 0.3791, 0.9584], ["O", "1a", 0.1016, 0.9446, 0.6737], ["O", "1a", 0.1052, 0.5824, 0.4159], ["O", "1a", 0.275, 0.2513, 0.2676], ["O", "1a", 0.2855, 0.81, 0.0546], ["O", "1a", 0.3974, 0.4544, 0.8392], ["O", "1a", 0.5244, 0.7588, 0.4076], ["O", "1a", 0.6384, 0.0971, 0.9184], ["O", "1a", 0.663, 0.4872, 0.1846], ["O", "1a", 0.7522, 0.3183, 0.5696], ["O", "1a", 0.7701, 0.6994, 0.7692], ["O", "1a", 0.8801, 0.9529, 0.3097]], "relaxed_in": "r²SCAN", "starting_structure": "a guess, made by putting other elements into another crystal's structure, and relaxing or resizing it with learned potentials"}, "ground_state": {"method": "r²SCAN", "program": "our DFT code", "energy_above_hull_meV_per_atom": 65, "magnetic_order": "none"}, "notes_on_the_results": {"notes": ["Charges from +1 to −1 were calculated, in a supercell of 57 atoms whose images lie 9.5 Å apart. There, at one mean-value k-point, away from Γ, VASP relaxed 13 defect structures with PBEsol, and then, with r²SCAN, the best at each charge that the defect held. A relaxation stops, often at its first step in the second functional, once it is predicted to gain under 4 meV more in the first or 8 meV in the second, and that gain is counted. One that runs out of steps may have up to 50 meV left. The size correction (after Kumagai and Oba) uses a static permittivity of 22 to 30 by axis. Of three sites it is on the one that is lowest at a charge of +1, by 0.16 and 0.42 eV in PBEsol. Its other charges were started only there, and on another site its levels may differ. Of the four sites that La has, only three were calculated.", "As the Fermi level rises through the gap, the defect's charge goes from +1 to 0, then −1. (+1/0) lies 4.88 eV above the valence-band top and 0.59 eV below the conduction-band bottom. (0/−1) lies 4.92 eV above the valence-band top and 0.56 eV below the conduction-band bottom.", "Counting from the valence-band top, the study from r²SCAN's energies, in the same gap, has (+1/0) at 4.78 eV; (0/−1) at 4.88 eV. That study's energy at a charge of 0 isn't plain r²SCAN's, whose self-interaction tends to spread a carrier. The trapped electron's energy is taken from its orbital, as calculated in the same structure without that carrier. Not all of that study's levels are settled.", "At a charge of +1, it has 6 O at 2.07 to 2.23 Å, where La had 7 O at 2.34 to 2.72 Å (of which 1 O is now 3.16 Å away). At a charge of 0, with one unpaired electron and 49% of the atoms' spin on one Zr, it has 6 O at 2.09 to 2.27 Å, where La had 7 O at 2.34 to 2.72 Å (of which 1 O is now 3.31 Å away), and lies 0.3 Å off the site. At a charge of −1, it has 5 O at 2.11 to 2.27 Å, where La had 7 O at 2.34 to 2.72 Å (of which 2 O are now 3.41 to 3.47 Å away), and lies 0.6 Å off the site.", "With self-interaction taken out, the study in r²SCAN traps an electron 0.69 eV from the conduction-band bottom, at a charge of 0. Methods can differ by half an eV or more on such a carrier, even on one structure.", "The charge 0 is stable by only 0.02 eV, which is within this method's error, so it may not be stable at all. In the study in r²SCAN, the last electron at a charge of −1 is bound hardly more deeply, if at all, than one that traps itself in the perfect crystal, which gains 0.66 eV with its self-interaction avoided. So it may belong or pass to the host, and that charge may not be stable. HSE06 often makes so wide a gap too narrow, by a few tenths of an eV or, in the widest, by over 2 eV, so levels may lie further from one edge or both than is given, and one just inside the true gap may be missed.", "The remaining notes are on the crystal's structure and ground state.", "Another structure of this formula, one built by analogy with a form of Y₄Zr₃O₁₂, in space group P-1, lies 24 meV per atom below the crystal."], "on_the_method": {"known_error": "This sort of defect wasn't checked systematically, but donors' levels deeper than 0.1 eV were 0.3 eV from measured ones on average, and anion vacancies' 0.5 eV."}}, "run_times": {"this_property": ["Our DFT code, r²SCAN single point (19 atoms, 36 k-points): 22 s on 4 vCPUs (AMD EPYC).", "Our DFT code, HSE06 single point with band energies (19 atoms, 3×3×3 k-mesh, bands at 6 k-points): 2.9 min on 16 vCPUs (AMD EPYC).", "Our DFT code, r²SCAN single point with band energies (19 atoms, 75 k-points, bands at 4 k-points): 12 s on 16 vCPUs (AMD EPYC).", "Our DFT code, r²SCAN DFPT Γ-point phonons, permittivity and Born charges with their ground state (19 atoms, 36 k-points, further k-points of its own for the field's response): 81 s on 16 vCPUs (AMD EPYC).", "pydefect, finite-size charge corrections, 22 runs: 2 to 5 s each on 4 vCPUs, summing to 64 s.", "Its runs, timed or not, include those on the perfect crystal, and the semilocal search for the defect's structures."]}}